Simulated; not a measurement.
{"formula": "MnPd4Sb", "space_group": "C2/m", "property": "magnetic ground state among collinear orders", "method": {"name": "r²SCAN", "program": "dft", "known_error": "On metals of V to Ni other than oxides and halides in our tests, it told rightly whether a magnet has a net moment or is an antiferromagnet in 82 of 96, made strong magnets' net moments 14% too large on average, and gave moments to 13 of 22 that have no magnetic order. Its competing phases and elements may have used any of our builds. Put on one zero, their energies agreed within 0.13 meV per atom in nine of ten, but about one magnetic run in fifty ended in another state."}, "notes": ["The moments are spins alone, and a site's is that within a sphere whose radius is about 0.4 of its atom's shortest bond.", "A label such as Pd1 counts that element's sites, in the structure's order.", "The values with spin–orbit coupling rest on a further run, with no atom moved and the spins started along c. All the others leave it out.", "Moments that are too large can reverse the polarisation's sign, as they do in iron.", "In our tests r²SCAN made most magnetic metals' net moments too large, a few by over half. A weak moment can be several times too large, and even a large one may not be real."], "caution": "Some of these results are doubtful; see the notes after them.", "structure": {"cell": {"a": 9.06, "b": 3.826, "c": 5.795, "beta": 109.06}, "sites": [["Mn", "2a", 0, 0, 0], ["Pd", "4i", 0.3341, 0, 0.1633], ["Pd", "4i", 0.3394, 0, 0.6745], ["Sb", "2c", 0, 0, 0.5]], "relaxed_in": "r²SCAN", "starting_structure": "a calculated one from the Alexandria database"}, "values": {"magnetic_order": "ferromagnetic", "kind_of_order_is_decided_in_this_method": false, "net_moment_μB_per_formula_unit": 4.39, "magnetisation_T": 0.54, "site_moments_μB": {"Mn": 4.15, "Pd1": 0.09, "Pd2": 0.03, "Sb": -0.05}, "spin_polarisation_at_fermi_level_percent": -2, "with_spin_orbit": {"sizes_of_spin_moments_μB": {"Mn": 4.15}, "net_spin_moment_μB_per_formula_unit": 4.38}, "without_it_on_the_same_k_points": {"sizes_of_spin_moments_μB": {"Mn": 4.15}, "net_spin_moment_μB_per_formula_unit": 4.39}, "list_of_orders": [{"order": "parallel spins", "energy_meV_per_magnetic_atom": 0}, {"order": "spins opposed in none of the Mn–Mn pairs at 3.83 Å, none at 4.92 Å and half at 5.80 Å", "energy_meV_per_magnetic_atom": 4.8}, {"order": "spins opposed in none of the Mn–Mn pairs at 3.83 Å, all at 4.92 Å and all at 5.80 Å", "energy_meV_per_magnetic_atom": 7.3}, {"order": "spins opposed in none of the Mn–Mn pairs at 3.83 Å, none at 4.92 Å and all at 5.80 Å", "energy_meV_per_magnetic_atom": 17.0}, {"order": "spins opposed in all of the Mn–Mn pairs at 3.83 Å, half at 4.92 Å and none at 5.80 Å", "energy_meV_per_magnetic_atom": 45}]}, "ground_state": {"method": "r²SCAN", "program": "dft", "energy_above_hull_meV_per_atom": 66}, "notes_on_the_results": {"notes": ["By their coarse meshes of k-points, the list's energies can be several meV off.", "The polarisation is averaged over about 0.1 eV, and is negative since it favours the minority spin.", "The magnetic order is undecided, since the lowest states are too close to rank with confidence. One of them has opposed spins and no net moment, and the values are for another.", "This is the lowest state found from eight collinear starts. The list's distances and energies, per Mn, are from rougher runs with fewer k-points, on the structure relaxed from parallel spins. With the two compared states relaxed and with the full k-points, the best other state of short period (spins opposed in none of the pairs at 3.83 Å, all at 4.92 Å and all at 5.80 Å) lies 9.0 meV per Mn higher. An order that turns over less often, as with two layers up and two down, or unevenly, as with one spin in four, lies closer to parallel spins, at +3.3 meV per Mn with the full k-points, but isn't counted as the best other state. The list leaves out further states, from +23 up."]}}